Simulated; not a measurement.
{"formula": "AgTiWO6", "space_group": "C2/c", "property": "phonon spectrum", "method": {"name": "harmonic phonons by finite displacements in r²SCAN", "program": "Our DFT code for the forces and phonopy 4.13 for the interpolation, with our own scripts for the force constants and sums", "known_error": "In our tests of r²SCAN, 11 of 136 crystals with a measured structure had an imaginary mode, and in 7 crystals whose lowest mode was at 20i to 73i cm⁻¹, VASP's lay within 9 cm⁻¹ of it."}, "notes": ["The force constants are from frozen waves at 6 distinct wavevectors, on a superlattice that is at least 10 Å across.", "The LO–TO splitting is from Born charges and ε∞ found by perturbation theory in our DFT code with PBEsol+U, on the crystal as relaxed in PBEsol+U, with a U of 5 eV on Ag and 6.2 eV on W, so the longitudinal modes and the highest frequency are less sure than the rest.", "The zone's boundary is listed only where a wave doubles the cell.", "The dispersion's lines are in the reciprocal axes of the conventional cell, and run from Γ up to the wave that doubles the primitive cell. A point with * is interpolated, which is least sure for the lowest branches, and can make a real mode imaginary. At ζ = 0 the longitudinal modes have their shift for that direction.", "A negative frequency is an imaginary one.", "Wavevectors q are in the reciprocal axes of the conventional cell. After ≡ comes the shortest equivalent one.", "The values leave out spin–orbit coupling.", "The remaining notes are on the crystal's structure and ground state.", "r²SCAN can choose the wrong magnetic order, or give one to a crystal that really has none."], "caution": "Some of these results are doubtful; see the notes after them.", "values": {"has_imaginary_modes": true, "most_imaginary_frequency_cm-1": -80, "most_imaginary_at": "Γ", "highest_frequency_cm-1": 801, "optical_frequencies_at_gamma_cm-1": [-80, -80, 59, 67, 99, 102, 120, 138, 159, 168, 174, 200, 201, 207, 220, 228, 243, 247, 248, 270, 270, 312, 314, 321, 322, 324, 334, 410, 411, 425, 437, 439, 452, 464, 468, 478, 483, 557, 561, 564, 577, 581, 611, 650, 660, 667, 668, 671, 679, 795, 797], "frequencies_at_zone_boundary_cm-1": {"q = (0, 0, 1/2)": [-79, -79, 32, 32, 39, 39, 77, 77, 109, 109, 154, 154, 177, 177, 201, 201, 212, 212, 235, 235, 248, 248, 271, 271, 313, 313, 324, 324, 329, 329, 411, 411, 433, 433, 445, 445, 468, 468, 478, 478, 559, 559, 580, 580, 622, 622, 650, 650, 669, 669, 676, 676, 796, 796], "q = (1, 0, 0) ≡ (0, 1, 0)": [46, 52, 65, 86, 87, 94, 96, 114, 121, 137, 139, 154, 165, 178, 191, 200, 204, 213, 214, 238, 262, 277, 287, 292, 296, 304, 304, 328, 355, 371, 398, 406, 426, 451, 474, 475, 480, 500, 511, 515, 529, 537, 590, 603, 608, 610, 654, 664, 666, 680, 700, 708, 791, 795], "q = (1/2, 1/2, 0)": [48, 51, 63, 83, 90, 91, 96, 121, 128, 145, 146, 162, 165, 170, 176, 192, 201, 218, 226, 232, 265, 285, 290, 294, 297, 301, 325, 329, 365, 375, 405, 429, 430, 444, 448, 451, 483, 489, 516, 532, 561, 571, 573, 603, 604, 610, 654, 667, 676, 678, 680, 692, 792, 795], "q = (1/2, 1/2, 1/2)": [49, 51, 70, 81, 86, 91, 93, 118, 137, 145, 157, 161, 163, 165, 182, 189, 197, 200, 232, 235, 273, 285, 289, 290, 294, 299, 322, 329, 368, 373, 407, 427, 438, 438, 445, 457, 484, 490, 514, 539, 556, 572, 575, 590, 618, 618, 655, 664, 674, 676, 677, 691, 792, 795], "q = (1, 0, 1/2) ≡ (0, 1, 1/2)": [51, 51, 73, 73, 94, 94, 99, 99, 132, 132, 151, 151, 172, 172, 185, 185, 214, 214, 227, 227, 272, 272, 289, 289, 295, 295, 319, 319, 364, 364, 402, 402, 439, 439, 474, 474, 488, 488, 512, 512, 538, 538, 587, 587, 620, 620, 653, 653, 673, 673, 702, 702, 793, 793]}, "dispersion_cm-1": {"(ζ, 0, 0)": {"ζ = 0": [-80, -79, 0, 0, 0, 59, 67, 99, 102, 120, 138, 159, 168, 174, 200, 202, 207, 220, 228, 247, 248, 268, 270, 312, 314, 315, 322, 324, 334, 352, 410, 425, 437, 439, 450, 464, 469, 472, 483, 508, 557, 561, 565, 577, 611, 631, 650, 660, 667, 668, 671, 679, 795, 797], "ζ = 1/2*": [49, 66, 75, 81, 87, 94, 109, 109, 130, 130, 153, 157, 167, 184, 189, 203, 211, 215, 234, 247, 260, 262, 293, 295, 297, 303, 326, 328, 365, 372, 411, 419, 428, 443, 447, 448, 482, 486, 515, 532, 557, 567, 582, 594, 607, 609, 652, 667, 676, 682, 683, 688, 795, 795], "ζ = 1": [46, 52, 65, 86, 87, 94, 96, 114, 121, 137, 139, 154, 165, 178, 191, 200, 204, 213, 214, 238, 262, 277, 287, 292, 296, 304, 304, 328, 355, 371, 398, 406, 426, 451, 474, 475, 480, 500, 511, 515, 529, 537, 590, 603, 608, 610, 654, 664, 666, 680, 700, 708, 791, 795]}, "(0, ζ, 0)": {"ζ = 0": [-80, -80, 0, 0, 0, 59, 67, 99, 102, 120, 143, 159, 168, 176, 200, 201, 213, 220, 228, 243, 248, 270, 270, 291, 312, 320, 321, 322, 334, 353, 410, 411, 437, 439, 452, 464, 469, 478, 483, 553, 557, 561, 564, 581, 610, 611, 650, 667, 667, 668, 679, 697, 795, 797], "ζ = 1/2*": [-48, -34, 40, 46, 72, 91, 94, 96, 124, 125, 140, 150, 157, 185, 186, 199, 209, 216, 233, 248, 270, 276, 280, 283, 304, 314, 314, 324, 349, 358, 399, 404, 433, 446, 471, 476, 478, 483, 491, 529, 534, 561, 571, 586, 610, 614, 655, 664, 667, 675, 682, 703, 794, 800], "ζ = 1": [46, 52, 65, 86, 87, 94, 96, 114, 121, 137, 139, 154, 165, 178, 191, 200, 204, 213, 214, 238, 262, 277, 287, 292, 296, 304, 304, 328, 355, 371, 398, 406, 426, 451, 474, 475, 480, 500, 511, 515, 529, 537, 590, 603, 608, 610, 654, 664, 666, 680, 700, 708, 791, 795]}, "(0, 0, ζ)": {"ζ = 0": [-80, -79, 0, 0, 0, 59, 67, 100, 102, 120, 138, 162, 174, 175, 200, 202, 207, 220, 228, 243, 247, 248, 270, 271, 312, 314, 322, 324, 326, 334, 410, 413, 425, 437, 439, 455, 464, 469, 478, 483, 557, 561, 577, 581, 611, 626, 650, 660, 668, 668, 671, 679, 795, 797], "ζ = 1/4*": [-80, -79, 16, 19, 35, 51, 62, 100, 104, 110, 145, 160, 176, 176, 199, 205, 206, 218, 230, 241, 248, 248, 271, 271, 312, 314, 323, 325, 325, 333, 410, 412, 428, 437, 439, 452, 465, 469, 477, 482, 557, 560, 577, 581, 615, 625, 649, 656, 667, 671, 672, 678, 795, 797], "ζ = 1/2": [-79, -79, 32, 32, 39, 39, 77, 77, 109, 109, 154, 154, 177, 177, 201, 201, 212, 212, 235, 235, 248, 248, 271, 271, 313, 313, 324, 324, 329, 329, 411, 411, 433, 433, 445, 445, 468, 468, 478, 478, 559, 559, 580, 580, 622, 622, 650, 650, 669, 669, 676, 676, 796, 796]}}, "density_of_states": {"bin_width_cm-1": 50, "percent_of_modes": [2, 9, 7, 9, 8, 9, 7, 4, 8, 7, 4, 7, 4, 11, 0, 3, 0], "percent_imaginary": 1.1}, "mean_frequency_cm-1": null, "zero_point_energy_meV_per_atom": null, "vibrational_entropy_J_per_K_mol_atoms": null, "isochoric_heat_capacity_J_per_K_mol_atoms": null}, "structure": {"cell": {"a": 5.068, "b": 9.026, "c": 9.503, "beta": 92.33}, "sites": [["Ag", "4a", 0, 0, 0], ["Ti", "4e", 0, 0.3596, 0.25], ["W", "4e", 0, 0.692, 0.25], ["O", "8f", 0.148, 0.4688, 0.8581], ["O", "8f", 0.1847, 0.1581, 0.8645], ["O", "8f", 0.1995, 0.2189, 0.358]], "relaxed_in": "r²SCAN", "starting_structure": "a calculated one from the Alexandria database"}, "ground_state": {"method": "r²SCAN", "program": "our DFT code", "energy_above_hull_meV_per_atom": 69, "magnetic_order": "antiferromagnetic", "kind_of_order_is_decided_in_this_method": false}, "notes_on_the_results": {"notes": ["There are imaginary modes at 2 of the 6 wavevectors that were calculated. The lowest calculated mode is 80i cm⁻¹ at Γ. It has 58% of its kinetic energy on Ti and 36% on W, and moves the atoms mostly along c. Ti moves furthest. So the crystal would distort at 0 K, unless zero-point motion prevents it. Heat can make such a structure stable, which harmonic phonons can't show.", "The optical frequencies at Γ are without the shift of the longitudinal modes, which takes none above the highest.", "The sums over the modes don't count as values, since they need every mode to be real. With every imaginary mode, which is 1.1% of all, taken as a real one of the same size, the sums over the zone give a mean frequency of 363 cm⁻¹, a zero-point energy of 67.5 meV per atom, and at 298 K an entropy of 20.6 and a heat capacity of 18.8 J/(K·mol of atoms). The lowest gap in the spectrum runs from 376 to 394 cm⁻¹.", "The forces are those of its calculated antiferromagnetic order at 0 K.", "The remaining notes are on the crystal's structure and ground state.", "The crystal's relaxation began in space group P-31c with 18 atoms in the primitive cell, and didn't keep that symmetry.", "The magnetic order is undecided, since the states that were compared may fill their orbitals differently.", "Against the structure on which the magnetic orders were first compared, the lowest one's relaxation strains the crystal by up to 2.4% and shifts atoms by up to 0.33 Å.", "Without a U, the gap in r²SCAN of a compound with moments on an open d shell can be several times too narrow."]}, "run_times": {"this_property": ["Our DFT code, r²SCAN single point, 134 runs (spin-polarised): from 63 s (36 atoms, 128 k-points) to 5.3 min (72 atoms, 4×4×4 k-mesh) on 16 vCPUs (AMD EPYC), summing to 7.6 h.", "Our DFT code, PBEsol+U single point, 2 runs (36 atoms, 24 k-points, spin-polarised): 29 to 30 s each on 4 vCPUs (AMD EPYC).", "Our DFT code, PBEsol+U single point, 2 runs (36 atoms, spin-polarised): 38 s (96 k-points) and 41 s (90 k-points) on 16 vCPUs (AMD EPYC).", "Our DFT code, PBEsol+U search for the lowest filling of the orbitals (36 atoms, 6 k-points, spin-polarised, light settings): 15 s on 4 vCPUs (AMD EPYC).", "Our DFT code, PBEsol+U relaxation (36 atoms, 54 k-points, spin-polarised, 8 steps): 66 s on 16 vCPUs (AMD EPYC).", "Our DFT code, PBEsol+U single point with band energies, 2 runs (36 atoms, 90 k-points, spin-polarised): 42 s (bands at 28 k-points) and 78 s (bands at 122 k-points) on 16 vCPUs (AMD EPYC).", "Our DFT code, PBEsol+U DFPT permittivity and Born charges with their ground state (36 atoms, 90 k-points, further k-points of its own for the field's response, spin-polarised): 15 min on 16 vCPUs (AMD EPYC).", "phonopy, phonon spectrum and thermal properties from given force constants (18 atoms): 9 s on 4 vCPUs (AMD EPYC).", "phonopy, phonon density of states from given force constants (18 atoms): 4 s on 4 vCPUs (AMD EPYC).", "phonopy, phonon dispersion from given force constants (18 atoms): 1 s on 4 vCPUs (AMD EPYC).", "Together these used 126 vCPU-hours."]}}